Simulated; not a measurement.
{"formula": "Au2Ge", "space_group": "C2/m", "property": "band gap", "method": {"name": "HSE06, without phonons or spin–orbit coupling", "program": "dft", "known_error": "In our tests HSE06 closed several narrow gaps, of up to 0.3 eV, and an optical one of 0.75 eV. A zero can also be false where the real crystal has a lower symmetry."}, "structure": {"cell": {"a": 15.208, "b": 3.406, "c": 4.51, "beta": 107.98}, "sites": [["Au", "4i", 0.0542, 0, 0.31], ["Au", "4i", 0.3838, 0, 0.1472], ["Ge", "4i", 0.2213, 0, 0.2518]], "relaxed_in": "r²SCAN", "starting_structure": "a calculated one from the Alexandria database"}, "values": {"band_gap_eV": 0.0, "band_gap_with_spin_orbit_eV": null}, "ground_state": {"method": "r²SCAN", "program": "dft", "energy_above_hull_meV_per_atom": 116, "band_gap_eV": 0.0, "band_gap_with_spin_orbit_eV": 0.0, "magnetic_order": "none"}, "notes_on_the_results": {"notes": ["HSE06 with spin–orbit coupling wasn't run, since so plain a metal would have no gap with it either."]}, "run_times": {"this_property": ["HSE06 single point with band energies (6 atoms, 120 k-points, bands at 10 k-points): 27 s on 16 vCPUs (Intel Xeon)."]}}